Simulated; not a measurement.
{"material": "amorphous SiO₂/largely crystalline HfO₂ with an oxide layer of 75% Dy and 25% Lu", "family": "dipole layers between amorphous silica and largely crystalline hafnia", "design": {"dopant": "Dy", "codopant": "Lu", "share": 25}, "added_cations_1e14_per_cm2": {"Dy": 5.44, "Lu": 1.81}, "method": "Learned potentials made this structure. NEP89 quenched the two films, and PET-MAD relaxed them, and then, with every mass set to 25 u, melted the middle of the stack at 5000 K, held it at 3200 K for 4.5 ps, cooled it to 1400 K in 9 ps and then to 100 K, and relaxed it. r²SCAN in our DFT code at 500 eV (PAW, Γ point, dipole correction) then relaxed it for up to 12 steps, towards 0.12 eV/Å. Atoms tagged 0 stayed where the potentials put them, and those tagged 2 moved as one body. The undoped stacks' and crystalline oxides' values were calculated beforehand in our DFT code, with the same PAW files. A threshold shift is the vacuum step of a blank, which is the same stack with a layer of HfO₂, less this stack's. The learned potential is poor for open 4f shells, so it melted Y in place of Dy, and only the DFT relaxation tells the two apart. There Dy is trivalent, with its 4f electrons held in the core, so their levels are left out of the gap.", "check_against_measurements": "This method missed its check: for six elements, differences between mean shifts were 0.32 V off, where 0.25 was allowed and predicting no change gives 0.44. That supports a large change's direction, and not its size. The other quantities are unchecked. Measured with Dy alone, in other stacks: about −0.25 V from a 1 nm cap, of which an unknown share reached the interface (Van Elshocht et al., Journal of Vacuum Science and Technology B 27, 209, 2009). No measured shift was compared for Lu.", "limits": "There is no silicon channel, gate metal or fixed charge, and the layer was put at the interface by hand. The potentials have no explicit long-range electrostatics. PET-MAD's energies favour large dipoles more than r²SCAN's do, so it probably exaggerates differences between layers. The slab's free faces can set its gap. The melt's height is fixed by an assumed volume for each oxide, which the added thickness mostly repeats.", "note": "This is one small glass. Its step scatters from glass to glass by 0.6 to 1.2 V, depending on the layer, so only the mean of many is a prediction. A state's shares are as our DFT code divides it among the atoms, and another division would give other shares.", "caution": "Some of these results are doubtful; see the notes after them.", "zero_of_the_shifts": "The blank only adds HfO₂ to HfO₂, which should shift nothing, yet its vacuum step lies 0.26 ± 0.05 V from that of the stack with no layer, for an unknown cause. So the zero of these shifts is unsure by about that much, and those from the blank were mostly more negative than the measured ones.", "threshold_shift_of_all_cells_V": {"mean": -0.38, "standard_error": 0.07, "cells": 128, "mean_from_the_stack_with_no_layer": -0.116}, "r2SCAN": {"vacuum_step_hafnia_less_silica_eV": -0.079, "slab_gap_eV": 3.88, "highest_filled_state_shares": {"Si": 0.0, "O": 0.95, "Hf": 0.04, "Dy": 0.01, "Lu": 0.0}, "lowest_empty_state_shares": {"Si": 0.2, "O": 0.66, "Hf": 0.02, "Dy": 0.03, "Lu": 0.09}, "threshold_shift_V": -1.896, "largest_force_left_eV_per_angstrom": 0.115, "dopants": {"Dy": {"effective_coordination_number": 5.62, "oxygen_bond_angstrom": 2.281, "share_of_its_oxygens_on_Si": 0.44, "share_of_its_oxygens_on_Hf": 0.63}, "Lu": {"effective_coordination_number": 4.1, "oxygen_bond_angstrom": 2.133, "share_of_its_oxygens_on_Si": 0.88, "share_of_its_oxygens_on_Hf": 0.12}}, "Si_O_Si_bridges": 41, "oxygens_on_one_Si": 14, "O_O_bonds": 0}, "structure_from_the_learned_potentials": {"cell_angstrom": [10.5, 10.5, 29.0], "elements": "Si Si O O O Si O Si Si O O Si O O Si O O O O O O Si O O Si Si Si Si O O O Si O O O O Si O Si O O O O O Si O O O Si O O Si O Si O O Si O O O Si O Si O O O O O Si O Si O O O O Hf O Hf O Hf O O Hf O Hf Hf O O Hf O O O Hf O Hf O Hf O O O Hf O Hf O Hf Hf O Hf O O O O O O O O O O O O Hf O O O O Hf Hf O O Hf O O O Hf Hf Hf O Hf O O Hf O O O Dy Dy Dy O O Dy O Dy O O O Lu O O Lu O Dy O O O", "tags": "01101100010001111011011010111101100111011111110010010011101000001100010021211111222212222112121221111122111221211121212122121212122221222111221111111111111111111111", "positions_angstrom": [[5.265, 9.789, 6.121], [7.512, 5.817, 9.208], [3.339, 4.929, 13.452], [4.364, 3.748, 6.526], [8.667, 5.368, 10.298], [0.903, 2.916, 15.248], [2.082, 4.79, 7.177], [4.171, 7.804, 8.134], [0.012, 1.104, 6.848], [3.004, 7.813, 13.351], [4.382, 6.175, 7.854], [0.307, 8.926, 5.856], [2.952, 1.602, 7.331], [10.206, 8.398, 11.994], [0.163, 8.066, 10.461], [6.674, 1.795, 12.508], [0.581, 6.553, 10.205], [5.263, 8.869, 7.499], [7.543, 2.191, 10.063], [9.22, 2.483, 12.155], [6.665, 4.502, 8.647], [5.268, 7.379, 10.863], [1.773, 2.927, 9.076], [0.81, 10.486, 5.96], [9.863, 9.955, 12.399], [8.231, 9.89, 6.093], [4.828, 5.513, 13.273], [4.04, 9.009, 12.962], [2.116, 2.997, 16.325], [0.67, 0.363, 11.804], [0.596, 0.721, 8.346], [7.994, 1.652, 11.575], [0.696, 4.048, 14.111], [3.448, 6.298, 5.485], [4.139, 8.991, 5.195], [3.117, 10.1, 12.171], [2.026, 10.218, 11.041], [4.944, 1.613, 16.259], [2.056, 1.378, 8.664], [4.822, 6.107, 11.722], [9.359, 8.428, 9.618], [1.502, 8.933, 10.236], [6.587, 6.933, 9.988], [1.403, 1.576, 14.366], [10.274, 5.114, 10.148], [5.877, 4.25, 13.25], [1.498, 8.148, 5.065], [10.365, 4.466, 8.653], [8.828, 8.946, 14.973], [6.758, 9.815, 5.435], [2.825, 8.132, 7.276], [6.279, 3.122, 9.526], [8.307, 6.558, 7.946], [2.994, 7.885, 5.668], [4.188, 7.914, 9.74], [2.692, 0.702, 9.959], [5.472, 2.91, 12.413], [8.932, 0.849, 6.485], [0.575, 4.452, 11.377], [9.318, 9.075, 5.167], [3.603, 5.219, 6.746], [0.397, 2.699, 6.738], [4.455, 2.186, 7.133], [5.073, 0.924, 6.296], [5.392, 3.398, 10.847], [7.36, 9.231, 14.487], [5.297, 2.321, 8.532], [10.45, 8.149, 7.275], [1.056, 3.74, 7.846], [5.274, 8.606, 11.956], [9.045, 8.014, 8.104], [8.076, 9.159, 7.526], [2.016, 5.684, 23.875], [0.28, 2.044, 18.148], [9.011, 5.684, 23.871], [10.457, 6.124, 16.423], [7.005, 9.891, 18.289], [3.818, 5.736, 19.74], [7.189, 7.056, 18.087], [7.174, 0.736, 19.815], [9.005, 2.874, 23.931], [2.01, 0.433, 23.881], [0.262, 1.725, 23.509], [0.266, 0.472, 21.925], [8.935, 3.155, 17.669], [9.018, 9.562, 22.411], [9.016, 0.435, 23.883], [0.262, 3.198, 22.123], [3.764, 6.973, 23.507], [0.418, 4.74, 18.024], [0.218, 7.335, 17.971], [5.513, 8.123, 23.934], [7.271, 5.683, 19.788], [5.509, 0.433, 23.867], [2.039, 8.586, 18.565], [7.271, 0.466, 21.925], [2.014, 4.311, 22.404], [5.722, 4.596, 16.28], [9.103, 4.561, 20.284], [3.802, 9.754, 18.408], [5.643, 3.166, 17.522], [1.949, 4.5, 20.204], [9.009, 4.309, 22.405], [7.249, 5.72, 21.925], [0.18, 5.92, 19.828], [3.834, 0.588, 19.875], [1.576, 6.406, 15.351], [5.506, 4.313, 22.408], [2.016, 2.875, 23.932], [8.98, 9.946, 20.289], [2.014, 8.126, 23.933], [3.658, 7.197, 18.0], [5.523, 9.794, 20.334], [0.319, 9.91, 18.413], [7.268, 8.444, 22.122], [5.488, 4.584, 20.352], [5.509, 5.681, 23.886], [8.806, 1.863, 19.537], [3.751, 0.464, 21.92], [2.009, 9.243, 16.469], [5.514, 9.555, 22.404], [5.506, 2.874, 23.932], [1.976, 7.02, 19.897], [3.764, 8.44, 22.114], [5.447, 6.985, 19.94], [3.758, 1.724, 23.501], [1.943, 3.378, 18.42], [3.76, 3.188, 22.106], [2.221, 1.789, 19.64], [7.263, 6.973, 23.509], [0.266, 8.444, 22.112], [0.268, 5.721, 21.92], [7.256, 3.194, 22.112], [0.142, 0.814, 19.815], [0.266, 6.977, 23.503], [2.015, 9.561, 22.406], [3.768, 5.717, 21.923], [5.437, 8.406, 18.545], [3.823, 4.124, 18.329], [5.552, 8.449, 16.515], [7.259, 1.727, 23.503], [9.018, 8.123, 23.935], [5.446, 1.746, 19.319], [7.266, 4.135, 18.464], [3.568, 7.806, 15.653], [6.902, 6.276, 15.97], [1.625, 5.982, 13.225], [4.131, 2.238, 12.966], [5.267, 6.591, 14.396], [0.427, 0.288, 16.39], [8.991, 7.018, 19.993], [6.518, 10.478, 16.121], [2.025, 9.802, 20.286], [9.991, 2.438, 15.871], [9.91, 9.835, 14.026], [0.683, 2.651, 12.419], [9.181, 7.376, 15.262], [9.014, 9.723, 16.406], [3.59, 1.327, 14.699], [8.836, 4.932, 16.432], [8.891, 8.602, 18.541], [8.546, 0.076, 11.699], [4.372, 9.8, 14.357], [7.439, 1.971, 17.094]]}, "structure_after_r2SCAN": {"cell_angstrom": [10.5, 10.5, 29.0], "elements": "Si Si O O O Si O Si Si O O Si O O Si O O O O O O Si O O Si Si Si Si O O O Si O O O O Si O Si O O O O O Si O O O Si O O Si O Si O O Si O O O Si O Si O O O O O Si O Si O O O O Hf O Hf O Hf O O Hf O Hf Hf O O Hf O O O Hf O Hf O Hf O O O Hf O Hf O Hf Hf O Hf O O O O O O O O O O O O Hf O O O O Hf Hf O O Hf O O O Hf Hf Hf O Hf O O Hf O O O Dy Dy Dy O O Dy O Dy O O O Lu O O Lu O Dy O O O", "tags": "01101100010001111011011010111101100111011111110010010011101000001100010021211111222212222112121221111122111221211121212122121212122221222111221111111111111111111111", "positions_angstrom": [[5.265, 9.789, 6.121], [7.507, 5.817, 9.202], [3.289, 4.837, 13.298], [4.364, 3.748, 6.526], [8.658, 5.38, 10.296], [0.807, 2.816, 15.085], [2.082, 4.79, 7.177], [4.171, 7.804, 8.134], [0.012, 1.104, 6.848], [2.965, 7.761, 13.255], [4.382, 6.175, 7.854], [0.307, 8.926, 5.856], [2.952, 1.602, 7.331], [10.268, 8.383, 11.938], [0.185, 8.088, 10.39], [6.855, 1.862, 12.477], [0.554, 6.594, 10.018], [5.263, 8.869, 7.499], [7.57, 2.148, 9.963], [9.391, 2.485, 11.865], [6.665, 4.502, 8.647], [5.264, 7.349, 10.841], [1.769, 2.924, 9.083], [0.81, 10.486, 5.96], [9.904, 9.94, 12.352], [8.231, 9.89, 6.093], [4.772, 5.456, 13.189], [4.042, 8.938, 12.933], [2.01, 2.81, 16.186], [0.717, 0.317, 11.745], [0.596, 0.721, 8.346], [8.1, 1.654, 11.464], [0.666, 4.001, 13.993], [3.448, 6.298, 5.485], [4.139, 8.991, 5.195], [3.17, 10.045, 12.105], [2.065, 10.18, 10.998], [4.827, 1.527, 16.19], [2.056, 1.378, 8.664], [4.809, 6.047, 11.637], [9.354, 8.484, 9.602], [1.538, 8.928, 10.142], [6.582, 6.941, 9.95], [1.334, 1.534, 14.146], [10.264, 5.16, 10.119], [5.878, 4.244, 13.224], [1.498, 8.148, 5.065], [10.365, 4.466, 8.653], [8.743, 8.911, 14.862], [6.758, 9.815, 5.435], [2.825, 8.132, 7.276], [6.306, 3.106, 9.507], [8.307, 6.558, 7.946], [2.994, 7.885, 5.668], [4.181, 7.92, 9.733], [2.716, 0.712, 9.946], [5.572, 2.873, 12.404], [8.932, 0.849, 6.485], [0.596, 4.589, 11.366], [9.318, 9.075, 5.167], [3.603, 5.219, 6.746], [0.397, 2.699, 6.738], [4.455, 2.186, 7.133], [5.073, 0.924, 6.296], [5.45, 3.368, 10.842], [7.3, 9.23, 14.33], [5.297, 2.321, 8.532], [10.45, 8.149, 7.275], [1.056, 3.74, 7.846], [5.3, 8.542, 11.956], [9.045, 8.014, 8.104], [8.076, 9.159, 7.526], [1.88, 5.599, 23.729], [0.135, 1.955, 17.994], [8.875, 5.599, 23.725], [10.344, 6.051, 16.29], [6.883, 9.807, 18.151], [3.686, 5.641, 19.595], [7.068, 6.966, 17.988], [7.048, 0.648, 19.684], [8.868, 2.79, 23.785], [1.874, 0.348, 23.735], [0.126, 1.64, 23.363], [0.13, 0.387, 21.779], [8.802, 3.074, 17.495], [8.882, 9.478, 22.265], [8.88, 0.35, 23.736], [0.125, 3.113, 21.976], [3.627, 6.889, 23.361], [0.306, 4.66, 17.853], [0.09, 7.254, 17.836], [5.377, 8.039, 23.788], [7.148, 5.593, 19.646], [5.373, 0.348, 23.721], [1.907, 8.502, 18.448], [7.135, 0.382, 21.778], [1.878, 4.226, 22.257], [5.561, 4.545, 16.187], [8.983, 4.467, 20.122], [3.681, 9.666, 18.261], [5.513, 3.094, 17.416], [1.806, 4.4, 20.053], [8.872, 4.224, 22.259], [7.113, 5.635, 21.779], [0.045, 5.828, 19.686], [3.705, 0.498, 19.731], [1.5, 6.345, 15.266], [5.37, 4.228, 22.261], [1.88, 2.791, 23.786], [8.843, 9.867, 20.14], [1.877, 8.041, 23.787], [3.536, 7.112, 17.878], [5.392, 9.704, 20.185], [0.197, 9.829, 18.283], [7.132, 8.359, 21.976], [5.358, 4.485, 20.184], [5.372, 5.597, 23.739], [8.663, 1.774, 19.374], [3.615, 0.38, 21.774], [1.9, 9.178, 16.343], [5.378, 9.47, 22.258], [5.37, 2.789, 23.786], [1.842, 6.93, 19.759], [3.628, 8.355, 21.968], [5.31, 6.896, 19.82], [3.622, 1.639, 23.355], [1.804, 3.281, 18.281], [3.624, 3.103, 21.96], [2.087, 1.686, 19.478], [7.126, 6.888, 23.363], [0.13, 8.359, 21.966], [0.132, 5.636, 21.774], [7.12, 3.109, 21.966], [-0.005, 0.734, 19.675], [0.13, 6.892, 23.357], [1.879, 9.477, 22.259], [3.631, 5.632, 21.777], [5.318, 8.319, 18.436], [3.675, 4.029, 18.185], [5.478, 8.329, 16.406], [7.123, 1.642, 23.357], [8.882, 8.039, 23.788], [5.32, 1.652, 19.183], [7.156, 4.055, 18.309], [3.469, 7.737, 15.6], [6.786, 6.197, 15.878], [1.586, 5.961, 13.158], [4.266, 2.125, 12.942], [5.165, 6.551, 14.302], [0.32, 0.225, 16.286], [8.872, 6.94, 19.87], [6.403, 10.387, 16.003], [1.909, 9.708, 20.142], [9.892, 2.352, 15.691], [9.892, 9.798, 13.973], [0.839, 2.679, 12.232], [9.096, 7.344, 15.148], [8.896, 9.678, 16.3], [3.506, 1.26, 14.633], [8.715, 4.872, 16.272], [8.763, 8.514, 18.404], [8.605, 0.071, 11.632], [4.328, 9.724, 14.335], [7.321, 1.902, 16.914]]}, "notes_on_the_results": {"known_limit": "Where our DFT code holds a lanthanide's 4f shell in the core, it uses pslibrary's PAW files with an added f projector. That projector was set by agreement with VASP, so a repeat in VASP isn't wholly independent. "}, "run_times": ["melt and quench of 2 cells with the learned potential PET-MAD, 64 runs (164 atoms): 1,991 to 6,834 s each on 4 vCPUs (AMD EPYC, Intel Xeon).", "r²SCAN relaxation in our DFT code, 128 runs (164 atoms): 151 to 884 s each on 16 vCPUs (AMD EPYC, Intel Xeon).", "HSE06 single point in our DFT code, 4 runs (164 atoms): 485 to 964 s each on 16 vCPUs (AMD EPYC, Intel Xeon)."]}